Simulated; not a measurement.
{"formula": "LaMgGaGe2", "space_group": "P3m1", "property": "optical response and colour of a metal", "method": {"name": "r²SCAN", "program": "dft", "known_error": "In our tests on 21 metals, its reflectance near 633 nm missed the measured one by 4 percentage points in the median, but by 19 to 28 in copper, TiN and AuAl₂, and in an earlier test by 38 in VN."}, "notes": ["The spectrum is that of independent particles, without local fields or spin–orbit coupling. The free electrons' damping isn't calculated, but taken as 0.1 eV. The transitions between bands are smeared by 0.1 eV, and their lifetimes, which would smooth peaks and dips, are left out.", "A reflectance is a flat surface's at normal incidence, and the colour is that of its mirror reflection in daylight. They and ε are means over polarisations. The film is free-standing and has that mean ε, and the sunlight is AM1.5G. The sphere is far smaller than the wavelength, and a value for a range is a mean over photon energy. The dip is the lowest clear local minimum from 390 to 750 nm, and its place is only rough.", "r²SCAN misplaces the f levels of La, so the transitions from or to them are unreliable."], "caution": "Some of these results are doubtful; see the notes after them.", "structure": {"cell": {"a": 4.365, "c": 7.148}, "sites": [["La", "1a", 0, 0, 0], ["Mg", "1b", "1/3", "2/3", 0.3662], ["Ga", "1c", "2/3", "1/3", 0.6226], ["Ge", "1b", "1/3", "2/3", 0.7488], ["Ge", "1c", "2/3", "1/3", 0.2562]], "relaxed_in": "r²SCAN", "starting_structure": "a guess, made by putting other elements into a structure that a learned potential had relaxed, and scaling its cell"}, "values": {"unscreened_plasma_energy_of_free_electrons_eV": null, "polarisation_of_plasmon_and_onset": "none, as they are those of the mean ε", "lowest_plasmon_eV": null, "interband_onset_eV": null, "reflectance_percent": {"450 nm": 54, "550 nm": 47, "633 nm": 48, "650 nm": 48}, "permittivity_at_633_nm": {"ε1": 10, "ε2": 19}, "dip_in_reflectance": {"wavelength_nm": 540, "reflectance_percent": 47}, "interband_ε2": {"0.5 eV": 8.5, "0.75 eV": 10, "1 eV": 22, "1.25 eV": 23, "1.5 eV": 27, "2 eV": 19, "3 eV": 19, "5 eV": 7.8}, "colour_CIELAB": {"L*": 75, "a*": 2, "b*": -5, "C*": 6}, "sunlight_absorbed_by_an_opaque_piece_percent": 49, "daylight_through_a_10_nm_film_percent": 22, "width_of_hyperbolic_range_eV": 0.0, "absorption_of_a_small_sphere_in_water_um2_per_um3": {"400 to 700 nm": 10, "700 to 1350 nm": 3.3}, "mean_interband_ε2_from_800_to_2500_nm": 19}, "ground_state": {"method": "r²SCAN", "program": "dft", "energy_above_hull_meV_per_atom": 29, "magnetic_order": "none"}, "notes_on_the_results": {"notes": ["In this method it is a semimetal, whose few free carriers depend on how the Fermi level is smeared. Their plasma energy comes out about 0.7 eV (0.8 across c and 0.5 along c), which is too rough to count as a value, and the plasmon gets none either.", "Up to 8 eV, the mean ε₂ of the transitions between bands has local peaks of 27 at 1.5 eV and 24 at 2.6 eV. It is already over 1 at 0.3 eV, the lowest energy that is looked at, so no onset is given.", "The absorption of a small sphere of it in water has no strong, clear peak between 0.5 and 5 eV, but rises to 67 μm² per μm³ by 5 eV. The sphere's plasmon needs ε₁ near −3.5 and a small ε₂.", "From 2.79 eV to 4.04 eV, ε₁ is negative for one polarisation and positive for another. But to count as hyperbolic it has to be larger in size than ε₂ in both, and no such range is 0.05 eV wide. Within that stretch it comes nearest at 3.23 eV, where ε is −1.7 + 17i across c and 2.0 + 19i along c.", "The remaining notes are on the crystal's structure and ground state.", "The ground state's bands, in r²SCAN, touch or overlap only slightly, and that functional can close a real gap."]}, "run_times": {"this_property": ["r²SCAN single point with independent-particle optics (5 atoms, 600 k-points, 77 bands, k·p interpolation between the k-points): 43 s on 4 vCPUs (AMD EPYC)."]}}